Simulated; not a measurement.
{"material": "amorphous Al₀.₅Y₀.₅O₁.₀₉N₀.₂₇ on GaN", "family": "amorphous insulators on GaN and silicon carbide", "design": {"channel": "GaN", "host": "Y", "guest": "Al", "share": 0.5, "nitrogen": 0.2}, "what": "one cell of amorphous Al₀.₅Y₀.₅O₁.₀₉N₀.₂₇", "formula": "Al23Y23N12O51", "method": "Quenched from the melt with the learned potential PET-MAD, which also gave the vibrations, and relaxed with its cell in r²SCAN (our DFT code). The gap with vibrations is from one snapshot, so its difference from the gap at rest is noisy. A gap is at Γ. It passes over one filled level for every 20 anions, and up to as many empty ones that are spread over fewer than ten atoms. The optical permittivity is from r²SCAN in VASP.", "check_against_measurements": {"summary": "Barriers for holes were compared with 18 photoemission values from three groups, mostly of simple oxides on GaN. A change of insulator within one group's values was 0.63 eV off, against 1.03 eV for predicting no change, but among the metal oxides alone it was hardly better than predicting no change. Barriers for electrons failed the same check (1.6 eV off, no better than no change), and oxynitrides, the interface's own dipole and the other properties are unchecked.", "properties": {"barrier for holes": {"bar": "missed, with an error in a change of 0.63 eV, where 0.5 was allowed and predicting no change gives 1.03", "least_change_taken_as_resolved": "0.65 eV"}}, "failed": {"barrier for electrons": "an error in a change of 1.63 eV, against a bar of 0.50 and 1.60 for predicting no change"}}, "known_limit": "Against 12 measured cases on GaN and SiC, ten of this method's conduction edges were within about 0.8 eV, as often high as low. MgO's was about 3 eV too low, and that of an oxide of Al and Ti 1.5 eV too high. So a change in the barrier for electrons between insulators was no better than predicting none.", "caveats": ["By our own rule, a cell is partly crystallised if its cations' strongest Bragg peak is over half a perfect crystal's. Glassy ones have 0.15 to 0.4 of it, and some lie between.", "The hybrid's gaps of these glasses can miss those of real films by about 2 eV either way. Silica's is 9.9 eV against a measured 8.9 (Afanas'ev and Stesmans, 2000), and MgO's barriers on GaN are 2.3 eV for holes and 0.1 for electrons, against a measured 1.2 and 2.8 (Supardan and colleagues, 2019)."], "quench_ps": 13.8, "partly_crystallised": false, "density_g_cm3": 4.248, "optical_permittivity_zz": 3.72, "gap_ev": {"r2scan": 3.638, "hse06": 4.495, "dielectric_dependent_pbe0": 5.382, "dielectric_dependent_pbe0_with_vibrations": 5.122}, "cations": {"Al": {"anions_around": 4.261, "median_bond_angstrom": 1.83}, "Y": {"anions_around": 6.435, "median_bond_angstrom": 2.321}}, "largest_force_left_ev_angstrom": 0.043, "structure_from_learned_potential": {"lattice_angstrom": [[11.288, 0.0, 0.0], [0.0, 11.288, 0.0], [0.0, 0.0, 11.288]], "sites_fractional": [["Y", 0.1638, 0.1556, 0.8824], ["O", 0.1777, 0.7619, 0.5797], ["N", 0.0184, 0.9909, 0.2349], ["Y", 0.3856, 0.6071, 0.3471], ["Al", 0.2437, 0.8722, 0.6759], ["Y", 0.541, 0.709, 0.9696], ["O", 0.1059, 0.7737, 0.0996], ["Al", 0.489, 0.4408, 0.9697], ["Al", 0.7642, 0.6118, 0.0831], ["O", 0.2726, 0.2871, 0.5777], ["Al", 0.8327, 0.0526, 0.7602], ["N", 0.0071, 0.7114, 0.3335], ["Y", 0.3856, 0.1175, 0.6251], ["Al", 0.345, 0.8774, 0.8873], ["Al", 0.6565, 0.2106, 0.7051], ["Al", 0.699, 0.4397, 0.879], ["Y", 0.5953, 0.6728, 0.5869], ["Y", 0.3083, 0.8374, 0.1298], ["Al", 0.4826, 0.2097, 0.8862], ["O", 0.8269, 0.3745, 0.9393], ["O", 0.5266, 0.2561, 0.6082], ["O", 0.6051, 0.7355, 0.7808], ["O", 0.9062, 0.7951, 0.9408], ["Y", 0.9739, 0.4681, 0.8669], ["O", 0.5892, 0.9508, 0.2951], ["O", 0.9664, 0.2468, 0.1913], ["Al", 0.0554, 0.1135, 0.1231], ["O", 0.7613, 0.1757, 0.8299], ["O", 0.7278, 0.8298, 0.5909], ["N", 0.5592, 0.3535, 0.8493], ["N", 0.8404, 0.1059, 0.3645], ["O", 0.5174, 0.9931, 0.5448], ["O", 0.7967, 0.8625, 0.3383], ["O", 0.9562, 0.1383, 0.6805], ["Y", 0.5665, 0.0098, 0.1017], ["O", 0.1905, 0.1949, 0.0861], ["Y", 0.9289, 0.2813, 0.5532], ["N", 0.6312, 0.5222, 0.013], ["O", 0.3627, 0.5088, 0.9093], ["Al", 0.7907, 0.8778, 0.0024], ["O", 0.7143, 0.235, 0.1559], ["Y", 0.1204, 0.578, 0.5889], ["N", 0.1135, 0.5046, 0.1761], ["Y", 0.6944, 0.9916, 0.4681], ["Y", 0.3793, 0.4025, 0.7081], ["Y", 0.5833, 0.9339, 0.7371], ["N", 0.6999, 0.7653, 0.077], ["Y", 0.6351, 0.7587, 0.2716], ["O", 0.078, 0.1836, 0.4496], ["Al", 0.2555, 0.6344, 0.8596], ["O", 0.3469, 0.1443, 0.3921], ["O", 0.3394, 0.2292, 0.8207], ["Al", 0.8423, 0.5264, 0.6354], ["O", 0.7816, 0.9992, 0.1053], ["O", 0.7515, 0.3227, 0.6244], ["Y", 0.834, 0.1937, 0.999], ["N", 0.9799, 0.4443, 0.38], ["O", 0.4894, 0.9031, 0.9589], ["O", 0.2447, 0.9617, 0.9708], ["O", 0.7414, 0.9401, 0.8623], ["N", 0.9992, 0.0781, 0.974], ["O", 0.9357, 0.6619, 0.6468], ["Al", 0.8185, 0.236, 0.2727], ["O", 0.104, 0.3382, 0.9065], ["O", 0.5062, 0.4529, 0.3383], ["O", 0.2065, 0.784, 0.8067], ["O", 0.3896, 0.0055, 0.1883], ["O", 0.9735, 0.4372, 0.6613], ["Al", 0.8255, 0.502, 0.3643], ["Al", 0.2272, 0.239, 0.4364], ["Al", 0.8487, 0.9807, 0.2473], ["Y", 0.4055, 0.9516, 0.3823], ["N", 0.234, 0.8384, 0.3146], ["O", 0.2119, 0.5617, 0.4191], ["Al", 0.0792, 0.8306, 0.2479], ["Y", 0.6076, 0.3916, 0.5001], ["O", 0.7764, 0.5424, 0.7793], ["Al", 0.1689, 0.8636, 0.4618], ["O", 0.9316, 0.9225, 0.7374], ["Al", 0.0525, 0.624, 0.0786], ["O", 0.3465, 0.7301, 0.9552], ["O", 0.5052, 0.7367, 0.4287], ["O", 0.7237, 0.0696, 0.6439], ["Al", 0.0286, 0.0047, 0.6435], ["Y", 0.066, 0.8916, 0.9098], ["O", 0.7455, 0.5672, 0.2366], ["Al", 0.0035, 0.0603, 0.3893], ["O", 0.2061, 0.3084, 0.2965], ["N", 0.0236, 0.9394, 0.4952], ["Y", 0.2252, 0.4162, 0.0337], ["O", 0.1568, 0.0019, 0.7339], ["O", 0.4912, 0.5142, 0.5958], ["O", 0.1299, 0.5822, 0.9442], ["O", 0.2416, 0.5478, 0.7254], ["Y", 0.8991, 0.7743, 0.4821], ["O", 0.4563, 0.7104, 0.185], ["O", 0.2757, 0.9563, 0.5378], ["O", 0.4223, 0.3811, 0.1015], ["Al", 0.083, 0.5709, 0.3269], ["Y", 0.8135, 0.7608, 0.7725], ["Al", 0.0621, 0.3628, 0.2591], ["O", 0.7513, 0.357, 0.3497], ["O", 0.384, 0.9128, 0.7403], ["O", 0.5384, 0.1134, 0.7798], ["Y", 0.3499, 0.1966, 0.1918], ["O", 0.9083, 0.5819, 0.0353], ["N", 0.7529, 0.5633, 0.5018], ["O", 0.4865, 0.166, 0.0344], ["Y", 0.6156, 0.4064, 0.1919]]}, "structure_after_r2scan": {"lattice_angstrom": [[11.252, -0.154, 0.089], [-0.154, 11.239, 0.068], [0.089, 0.068, 11.285]], "sites_fractional": [["Y", 0.1569, 0.1601, 0.8734], ["O", 0.178, 0.7656, 0.5808], ["N", 0.0183, 0.9895, 0.2345], ["Y", 0.385, 0.6027, 0.3507], ["Al", 0.2445, 0.8743, 0.678], ["Y", 0.5366, 0.7081, 0.9749], ["O", 0.1036, 0.7731, 0.1027], ["Al", 0.4874, 0.4402, 0.9691], ["Al", 0.7635, 0.6135, 0.0823], ["O", 0.2779, 0.2858, 0.5747], ["Al", 0.8359, 0.055, 0.7616], ["N", 0.0012, 0.7033, 0.3349], ["Y", 0.3908, 0.1184, 0.6262], ["Al", 0.3469, 0.8802, 0.8901], ["Al", 0.6626, 0.2147, 0.7044], ["Al", 0.698, 0.4401, 0.8826], ["Y", 0.5938, 0.6727, 0.5892], ["Y", 0.3063, 0.838, 0.1319], ["Al", 0.4825, 0.2094, 0.8836], ["O", 0.8247, 0.377, 0.9435], ["O", 0.536, 0.2552, 0.6069], ["O", 0.6011, 0.734, 0.7836], ["O", 0.9035, 0.795, 0.9398], ["Y", 0.9739, 0.4721, 0.8662], ["O", 0.5927, 0.951, 0.2948], ["O", 0.9653, 0.2453, 0.1873], ["Al", 0.0537, 0.1113, 0.1193], ["O", 0.7668, 0.1811, 0.8275], ["O", 0.7274, 0.8305, 0.5946], ["N", 0.5578, 0.3558, 0.8483], ["N", 0.8431, 0.1054, 0.3642], ["O", 0.5203, 0.9935, 0.5457], ["O", 0.7965, 0.8597, 0.3402], ["O", 0.9661, 0.1408, 0.6842], ["Y", 0.5706, 0.0146, 0.1024], ["O", 0.1887, 0.196, 0.0801], ["Y", 0.9353, 0.281, 0.552], ["N", 0.6296, 0.5221, 0.0142], ["O", 0.3641, 0.5105, 0.9087], ["Al", 0.7916, 0.8802, 0.0018], ["O", 0.7115, 0.2288, 0.1572], ["Y", 0.1182, 0.5816, 0.5925], ["N", 0.112, 0.5024, 0.1782], ["Y", 0.6972, 0.9893, 0.4696], ["Y", 0.3753, 0.404, 0.7092], ["Y", 0.5852, 0.9338, 0.7393], ["N", 0.6992, 0.7651, 0.0773], ["Y", 0.635, 0.7573, 0.2719], ["O", 0.0819, 0.1831, 0.4481], ["Al", 0.2554, 0.6352, 0.8603], ["O", 0.3528, 0.1477, 0.386], ["O", 0.3405, 0.2257, 0.8171], ["Al", 0.8341, 0.511, 0.6353], ["O", 0.7834, 0.9991, 0.1066], ["O", 0.758, 0.3401, 0.6248], ["Y", 0.8352, 0.1948, 0.9992], ["N", 0.9754, 0.4348, 0.3803], ["O", 0.4916, 0.9047, 0.9597], ["O", 0.2453, 0.9619, 0.9727], ["O", 0.7423, 0.9442, 0.8636], ["N", 0.9968, 0.0753, 0.9714], ["O", 0.9328, 0.6579, 0.6484], ["Al", 0.8168, 0.2354, 0.2723], ["O", 0.1012, 0.3406, 0.9027], ["O", 0.5057, 0.4546, 0.3351], ["O", 0.2049, 0.7825, 0.8071], ["O", 0.3939, 0.0042, 0.1885], ["O", 0.9755, 0.4364, 0.6616], ["Al", 0.8249, 0.5019, 0.3622], ["Al", 0.2334, 0.2389, 0.4329], ["Al", 0.8485, 0.98, 0.2479], ["Y", 0.4089, 0.9535, 0.382], ["N", 0.2299, 0.8429, 0.3167], ["O", 0.2073, 0.5596, 0.4211], ["Al", 0.0758, 0.8277, 0.2515], ["Y", 0.6051, 0.3948, 0.4953], ["O", 0.7737, 0.5416, 0.7798], ["Al", 0.1692, 0.8698, 0.4644], ["O", 0.9297, 0.9231, 0.7364], ["Al", 0.0519, 0.6218, 0.0818], ["O", 0.3433, 0.7315, 0.9567], ["O", 0.5061, 0.735, 0.4305], ["O", 0.7313, 0.0765, 0.6416], ["Al", 0.0303, 0.0048, 0.6429], ["Y", 0.0673, 0.8902, 0.9103], ["O", 0.7453, 0.5654, 0.2353], ["Al", 0.0042, 0.0603, 0.3876], ["O", 0.2079, 0.3075, 0.2924], ["N", 0.0229, 0.9394, 0.495], ["Y", 0.2222, 0.4147, 0.0359], ["O", 0.1574, 0.0012, 0.7339], ["O", 0.4854, 0.5132, 0.5893], ["O", 0.1299, 0.5814, 0.9475], ["O", 0.2414, 0.5493, 0.7266], ["Y", 0.8951, 0.768, 0.4844], ["O", 0.4524, 0.7105, 0.1872], ["O", 0.2778, 0.9616, 0.539], ["O", 0.4177, 0.3791, 0.1002], ["Al", 0.0802, 0.566, 0.3289], ["Y", 0.8125, 0.7571, 0.7728], ["Al", 0.0623, 0.3582, 0.2605], ["O", 0.7458, 0.3552, 0.3463], ["O", 0.385, 0.9157, 0.7417], ["O", 0.5425, 0.1145, 0.7797], ["Y", 0.3483, 0.1937, 0.1851], ["O", 0.9079, 0.582, 0.0363], ["N", 0.7533, 0.5657, 0.4996], ["O", 0.4876, 0.1673, 0.0322], ["Y", 0.6151, 0.4028, 0.19]]}, "run_times": ["r²SCAN and HSE06 on the channel's crystal in our DFT code (4 atoms): 11 s on 16 vCPUs (Intel Xeon).", "melt, quench and vibrations of the glass with PET-MAD, 6 runs (109 atoms): 2,263 to 2,664 s each on 4 vCPUs (AMD EPYC).", "r²SCAN relaxation of the glass in our DFT code, 6 runs (109 atoms): 154 to 628 s each on 16 vCPUs (AMD EPYC, Intel Xeon).", "levels of the glass in our DFT code, once with HSE06 and twice with dielectric-dependent PBE0, 6 runs (109 atoms): 159 to 283 s each on 16 vCPUs (AMD EPYC).", "melt and quench of the insulator on the channel with PET-MAD, 10 runs (294 atoms): 724 to 4,471 s each on 16 vCPUs (AMD EPYC, Intel Xeon).", "r²SCAN relaxation of the stack in our DFT code, 10 runs (384 atoms): 407 to 1,516 s each on 16 vCPUs (AMD EPYC, Intel Xeon)."]}